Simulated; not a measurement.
{"formula": "TaCr2", "space_group": "Fd-3m", "property": "shifts of the vibrations at Γ with pressure", "method": {"name": "harmonic modes at Γ, from force constants by perturbation theory in r²SCAN, in cells with 2% less and more volume, with the shape and atoms relaxed", "program": "The DFT code, with our own scripts for the modes and their slopes", "known_error": "In our only test on a metal, Sb, the slope was nearly twice the measured one, while in 14 insulators without moments, half of 62 measured slopes, all under 10 cm⁻¹ per GPa, were met within 0.4."}, "notes": ["A Grüneisen parameter is −d ln ν/d ln V, and a slope is that times the frequency over the bulk modulus, both at zero pressure and 0 K.", "In our tests, two codes' Grüneisen parameters differed by up to 0.15 for lines above 170 cm⁻¹, and mostly by up to 0.4 for those from 90 to 150, and none under 90 was compared. For a line near 90 cm⁻¹ that pressure softens fast, they were −5.9 and −4.4.", "In our tests on 20 non-magnetic metals in r²SCAN, 1.5 times the k-points along each axis changed the highest line's Grüneisen parameter by 3% or less in 18, and by 10 and 14% in the other two.", "The k-points can move a metal's low modes far: in our tests a denser mesh raised one by half in one metal, and made a large imaginary one real in another.", "The values leave out spin–orbit coupling.", "The remaining notes are on the crystal's structure and ground state.", "r²SCAN puts the magnetic metals Cr, Fe and Co too low in energy beside many of their compounds, so one that has been made can seem unstable, most of all where that element is among its competing phases."], "caution": "Some of these results are doubtful; see the notes after them.", "structure": {"origin_choice": 2, "cell": {"a": 6.893}, "sites": [["Ta", "8a", 0.125, 0.125, 0.125], ["Cr", "16d", 0.5, 0.5, 0.5]], "relaxed_in": "r²SCAN", "starting_structure": "a calculated one from the Materials Project"}, "values": {"highest_mode_slope_cm-1_per_GPa": 3.0, "highest_mode_gruneisen_parameter": 1.85, "least_gruneisen_parameter_of_modes_from_50_cm-1": 0.7, "modes": [{"frequency_cm-1": 153, "symmetry": "T2g", "allowed_in": "Raman", "gruneisen_parameter": 1.8, "slope_cm-1_per_GPa": 1.0, "kinetic_energy_and_motion": "Ta 100%"}, {"frequency_cm-1": 181, "symmetry": "T1u", "allowed_in": "infrared", "gruneisen_parameter": 1.66, "slope_cm-1_per_GPa": 1.2, "kinetic_energy_and_motion": "Cr 67%, Ta 33%"}, {"frequency_cm-1": 256, "symmetry": "T2u", "allowed_in": "neither Raman nor infrared", "gruneisen_parameter": 0.7, "slope_cm-1_per_GPa": 0.7, "kinetic_energy_and_motion": "Cr 100%"}, {"frequency_cm-1": 318, "symmetry": "T1u", "allowed_in": "infrared", "gruneisen_parameter": 1.8, "slope_cm-1_per_GPa": 2.2, "kinetic_energy_and_motion": "Cr 96%"}, {"frequency_cm-1": 320, "symmetry": "Eu", "allowed_in": "neither Raman nor infrared", "gruneisen_parameter": 1.39, "slope_cm-1_per_GPa": 1.7, "kinetic_energy_and_motion": "Cr 100%"}, {"frequency_cm-1": 417, "symmetry": "A2u", "allowed_in": "neither Raman nor infrared", "gruneisen_parameter": 1.85, "slope_cm-1_per_GPa": 3.0, "kinetic_energy_and_motion": "Cr 100%"}], "bulk_modulus_GPa": 259}, "ground_state": {"method": "r²SCAN", "program": "dft", "energy_above_hull_meV_per_atom": 60, "magnetic_order": "none"}, "notes_on_the_results": {"notes": ["If it's really a metal, free electrons largely hide the infrared lines.", "A separate calculation of its harmonic spectrum, by frozen waves, found no imaginary mode at its own wavevectors."]}, "run_times": {"this_property": ["r²SCAN relaxation in a fixed cell, 3 runs (6 atoms, 10×10×10 k-mesh, 1 step): 7 s each on 4 vCPUs (AMD EPYC), summing to 21 s.", "r²SCAN DFPT Γ-point phonons with their ground state, 3 runs (6 atoms, 10×10×10 k-mesh): 93 to 98 s each on 16 vCPUs (AMD EPYC), summing to 4.8 min.", "Together these used 78 vCPU-minutes."]}}